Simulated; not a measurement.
{"material": "amorphous Sb₂₅Si₂₀Ge₁₃Se₄₂", "family": "selector and phase-change alloys", "design": {"base": "Se", "second": "Ge", "second_percent": 13, "third": "Sb", "third_percent": 25, "fourth": "Si", "fourth_percent": 20}, "nominal_atomic_percent": {"Ge": 13.0, "Sb": 25.0, "Se": 42.0, "Si": 20.0}, "method": "One cell of this glass, which learned potentials quenched from the melt and DFT then relaxed. One cell's values scatter about the glass's. The melts were cooled under a load, which was chosen to bring six trial glasses near their measured densities. So fast a quench leaves more disorder than a real glass has, and the composition may really crystallise or unmix. VASP then calculated the cells in r²SCAN+rVV10 at one k-point, without spin. A learned potential proposes how the ions follow a strain or a field, and directions in which it slides are pinned. That can leave one cell's modulus a fifth too high. The moduli are Voigt's averages, an upper bound. Neighbours are counted within 0.4 Å of the sum of their covalent radii but not across four-membered rings, and their means are over the atoms. The mean bond length averages each kind of bond's median. The formation energy is from the elements' crystals and molecules, with no correction. The electrons' responses are plain r²SCAN's. The spectrum is of independent electrons on a finer mesh, with the empty bands raised by HSE06's shift. Tauc's line is fitted where α is 100,000 to 400,000 per cm. The index is at 1550 nm, from that spectrum alone. The index leaves out the defects' absorption, below the Tauc gap or under 0.25 eV in r²SCAN. A nearly gapless cell's index can be a fifth from the others'.", "check_against_measurements": {"summary": "Against measurements on chalcogenide films and glasses, this method's mean error, and its root-mean-square error in a change, were: density 3% low and 4% (32 cases, and 1 with no value); Young's modulus 14% low and 20% (32 cases); index 7% high and 11% (18 cases); dielectric constant κ 4% high and 24% (8 cases, and 2 with no value); Tauc gap 22% low and 29% (27 cases). Over amorphous materials of all sorts, they were 1% high and 2% for 50 bond lengths, and 1% high and 13% for 53 coordination numbers. Between like materials the Tauc gap did no better than predicting no change. There were too few cases to judge dielectric constant κ. No formation energy or thermal conductivity was compared.", "properties": {"density": {"bar": "met", "least_change_taken_as_resolved": "10%"}, "Young's modulus": {"bar": "missed, with an error in a change of 20%, against a bar of 13% and 44% for predicting no change", "least_change_taken_as_resolved": "22%"}, "refractive index": {"bar": "missed, with an error in a change of 11%, against a bar of 3.5% and 22% for predicting no change", "least_change_taken_as_resolved": "13%"}, "mean bond length": {"bar": "missed, with an error in a change of 2.7% among films, against a bar of 2% and 22% for predicting no change", "least_change_taken_as_resolved": "4%"}, "mean coordination number": {"bar": "missed, with an error in a change of 13% (15% among films), against a bar of 10% and 69% for predicting no change", "least_change_taken_as_resolved": "17%"}}, "failed": {"Tauc gap, between like materials": "an error in a change of 29%, against a bar of 9% and 24% for predicting no change"}}, "atoms_in_the_cell": {"Ge": 13, "Sb": 26, "Se": 43, "Si": 20}, "density_g_per_cm3": 4.145, "youngs_modulus_gpa": 19.53, "mean_coordination": 2.922, "mean_bond_length_angstrom": 2.492, "formation_energy_ev_per_atom": -0.163, "refractive_index": 3.038, "tauc_gap_ev": 1.139, "bulk_modulus_gpa": 14.449, "shear_modulus_gpa": 7.66, "hse06_gap_between_levels_at_gamma_ev": 1.215, "failures": ["It gave no response to a field. The electrons didn't reach self-consistency."], "structure_from_the_learned_potential": {"cubic_cell_side_angstrom": 14.682, "positions_angstrom": {"Ge": [[11.104, 9.831, 6.256], [13.431, 8.722, 9.058], [6.31, 7.117, 11.234], [4.0, 2.976, 7.704], [1.677, 2.953, 8.567], [8.356, 0.339, 7.465], [7.493, 7.724, 9.14], [9.444, 8.946, 1.334], [9.837, 7.357, 9.755], [12.447, 7.872, 6.898], [5.049, 13.894, 8.686], [5.509, 8.129, 1.825], [6.262, 8.992, 12.918]], "Sb": [[10.023, 5.313, 11.544], [12.947, 6.137, 4.869], [4.76, 6.508, 3.779], [8.896, 3.713, 9.467], [7.357, 5.433, 7.713], [5.715, 10.729, 2.63], [4.371, 10.533, 9.229], [7.315, 5.057, 12.573], [3.951, 6.176, 10.422], [4.937, 10.371, 5.356], [7.522, 7.51, 0.222], [10.55, 11.254, 8.426], [2.828, 8.611, 4.227], [13.128, 12.7, 8.101], [2.099, 11.091, 7.482], [4.057, 7.869, 8.144], [6.107, 7.793, 5.977], [0.146, 10.93, 9.622], [11.312, 9.422, 10.526], [6.571, 2.807, 10.786], [8.394, 13.342, 5.359], [13.678, 8.043, 2.801], [7.688, 11.173, 7.095], [8.566, 10.843, 3.009], [8.731, 9.165, 5.312], [1.59, 8.321, 6.812]], "Se": [[4.143, 0.243, 5.075], [1.927, 5.321, 2.455], [3.786, 4.038, 5.578], [10.558, 14.357, 1.191], [4.64, 0.896, 13.909], [0.932, 11.237, 2.861], [10.476, 6.321, 3.953], [11.767, 2.477, 6.88], [10.732, 9.928, 14.247], [3.723, 4.359, 13.84], [0.449, 6.206, 14.098], [11.438, 0.674, 9.894], [11.736, 2.7, 13.823], [8.26, 1.229, 13.738], [10.254, 12.982, 12.311], [3.346, 11.166, 0.026], [7.715, 12.212, 14.627], [4.542, 2.75, 2.237], [14.051, 11.818, 5.795], [1.56, 3.813, 10.793], [0.232, 1.013, 8.458], [12.79, 3.819, 10.261], [11.315, 6.242, 0.074], [1.802, 13.422, 12.108], [9.717, 3.305, 1.976], [14.597, 7.14, 10.523], [10.822, 6.363, 7.79], [1.194, 2.184, 4.089], [7.392, 14.158, 9.442], [10.992, 13.634, 5.437], [8.049, 10.112, 11.542], [5.261, 12.755, 11.954], [2.771, 14.121, 2.008], [3.664, 7.902, 0.189], [3.862, 0.963, 10.104], [13.655, 14.614, 2.943], [1.02, 2.043, 0.303], [0.496, 4.804, 7.512], [11.967, 11.306, 2.661], [14.401, 12.675, 14.613], [7.08, 2.12, 6.516], [13.341, 3.999, 2.25], [3.028, 9.793, 11.388]], "Si": [[14.637, 5.045, 9.7], [5.128, 1.0, 6.987], [11.212, 7.438, 2.092], [3.45, 2.245, 4.198], [10.06, 1.739, 0.362], [11.959, 11.636, 4.945], [10.149, 1.713, 8.307], [3.292, 11.739, 12.497], [11.541, 4.148, 0.888], [14.533, 5.891, 1.612], [9.158, 11.163, 13.161], [9.191, 13.87, 14.122], [3.807, 14.532, 12.049], [13.841, 12.484, 2.137], [3.272, 2.416, 0.3], [0.982, 0.82, 2.278], [5.356, 4.413, 9.101], [12.929, 2.059, 8.817], [2.54, 5.93, 0.343], [1.707, 12.346, 1.026]]}}, "structure_relaxed_by_dft": {"cubic_cell_side_angstrom": 14.785, "positions_angstrom": {"Ge": [[10.864, 9.921, 6.238], [13.385, 8.735, 8.972], [6.177, 7.216, 11.471], [3.887, 2.92, 7.859], [1.545, 2.987, 8.55], [8.31, 0.201, 7.442], [7.339, 7.404, 9.25], [9.678, 9.071, 1.236], [9.774, 7.374, 9.611], [12.29, 7.986, 6.807], [5.032, 13.864, 8.916], [5.993, 8.109, 2.128], [6.423, 9.04, 13.323]], "Sb": [[9.937, 5.327, 11.398], [12.938, 6.216, 4.876], [5.201, 6.962, 4.516], [8.785, 3.558, 9.487], [7.156, 5.202, 7.792], [5.992, 10.818, 2.045], [4.234, 10.392, 9.623], [7.316, 5.082, 12.617], [3.891, 6.045, 10.773], [4.854, 11.441, 4.613], [7.865, 7.324, 0.364], [10.429, 11.322, 8.463], [3.273, 9.023, 4.33], [13.041, 12.665, 8.188], [2.112, 11.355, 7.829], [3.625, 7.801, 8.484], [6.023, 8.461, 7.072], [14.754, 10.92, 9.716], [11.263, 9.409, 10.442], [6.496, 2.716, 10.995], [8.417, 13.65, 5.088], [13.847, 8.12, 2.907], [7.136, 11.343, 6.45], [8.697, 10.963, 2.9], [8.571, 9.157, 5.149], [1.589, 8.771, 6.675]], "Se": [[3.944, 0.154, 5.336], [2.086, 5.488, 2.756], [3.838, 4.006, 5.712], [11.211, 14.625, 0.594], [4.752, 0.824, 14.137], [0.86, 11.344, 3.096], [10.545, 6.345, 3.741], [11.642, 2.432, 6.74], [10.996, 10.095, 14.285], [3.898, 4.283, 14.208], [0.779, 6.327, 14.394], [11.494, 0.701, 9.812], [12.358, 3.052, 13.633], [8.969, 1.346, 13.158], [10.594, 12.851, 11.999], [2.965, 10.88, 0.212], [8.166, 12.607, 14.519], [4.599, 2.592, 2.45], [13.995, 11.773, 5.896], [1.324, 3.789, 10.801], [0.093, 1.096, 8.258], [12.687, 3.99, 9.956], [11.693, 6.493, 14.723], [1.78, 13.477, 12.515], [10.04, 3.36, 1.486], [14.567, 7.185, 10.49], [10.709, 6.383, 7.639], [1.184, 2.207, 4.182], [7.432, 14.207, 9.506], [10.998, 13.686, 5.513], [8.143, 10.018, 11.733], [5.187, 12.626, 12.334], [2.8, 14.134, 2.131], [4.084, 7.78, 0.5], [3.824, 0.812, 10.375], [13.78, 14.74, 3.163], [1.123, 2.013, 0.452], [0.594, 4.947, 7.477], [11.982, 11.433, 2.703], [14.443, 12.815, 0.149], [6.918, 1.986, 6.648], [13.564, 4.121, 2.218], [2.814, 9.771, 11.733]], "Si": [[14.644, 5.116, 9.628], [4.979, 0.902, 7.229], [11.431, 7.576, 2.017], [3.429, 2.191, 4.392], [10.644, 1.912, 14.618], [11.916, 11.667, 4.996], [10.105, 1.612, 8.234], [3.172, 11.692, 12.868], [11.925, 4.366, 0.667], [0.064, 5.998, 1.764], [9.402, 11.233, 13.128], [9.738, 14.057, 13.738], [3.83, 14.492, 12.343], [13.889, 12.607, 2.35], [3.385, 2.316, 0.48], [1.017, 0.768, 2.417], [5.228, 4.298, 9.327], [12.887, 2.124, 8.653], [2.807, 5.923, 0.631], [1.629, 12.382, 1.222]]}}, "run_times": ["melt and quench on a learned NEP in LAMMPS, and an anneal on PET-MAD-S 1.6, 6 runs (98 to 102 atoms): 1,094 to 1,561 s each on 4 vCPUs (AMD EPYC).", "r²SCAN+rVV10 relaxation in VASP, 6 runs (98 to 102 atoms): 448 to 1,205 s each on 16 vCPUs (AMD EPYC).", "r²SCAN response to a field in VASP, 2 runs (98 to 102 atoms): 2,092 to 2,241 s each on 16 vCPUs (AMD EPYC).", "r²SCAN+rVV10 force constants in VASP, 2 runs (98 to 102 atoms): 526 to 634 s each on 16 vCPUs (AMD EPYC).", "r²SCAN+rVV10 elastic constants in VASP, 6 runs (98 to 102 atoms): 672 to 1,358 s each on 16 vCPUs (AMD EPYC).", "HSE06 levels in VASP, 4 runs (98 to 102 atoms): 172 to 219 s each on 16 vCPUs (AMD EPYC).", "r²SCAN optical spectrum in VASP, 4 runs (98 to 102 atoms): 435 to 1,052 s each on 16 vCPUs (AMD EPYC).", "r²SCAN response to a field in VASP, with no result, 2 runs: 93 to 17,634 s each on 16 vCPUs (AMD EPYC)."]}